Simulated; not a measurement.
{"formula": "Ba3SiO5", "space_group": "I4/mcm", "property": "Bader charges", "method": {"name": "r²SCAN, with Bader's analysis of the density", "program": "our DFT code", "known_error": "In our tests on over 100 crystals, our DFT code's and VASP's mean charges of an element differed by 0.01 e in the median, and by about 0.3 e at most, in perchlorates, where our DFT code's match a calculation with all the electrons."}, "notes": ["Sites are numbered by element in the order of the structure's list, and are given only where an element's atoms differ by 0.05 e or more.", "A Bader charge is not an oxidation state: in a salt it's usually smaller, and in an alloy it also counts how the atoms share the space.", "Our own script averages the atoms' charges, and gives any maximum of the density on a bond between two like atoms of a non-metal or metalloid to those atoms.", "The remaining notes are on the crystal's structure and ground state.", "The gap in r²SCAN is typically 20 to 30% too narrow, by our tests."], "structure": {"cell": {"a": 7.299, "c": 11.274}, "sites": [["Ba", "4a", 0, 0, 0.25], ["Ba", "8h", 0.1825, 0.6825, 0], ["Si", "4b", 0, 0.5, 0.25], ["O", "4c", 0, 0, 0], ["O", "16l", 0.1272, 0.6272, 0.3373]], "relaxed_in": "r²SCAN", "starting_structure": "a measured one from the Crystallography Open Database"}, "values": {"mean_charges_e": {"Ba": 1.56, "Si": 3.28, "O": -1.59}, "charges_of_unlike_sites_e": {"O1": -1.47, "O2": -1.63}, "mean_basin_volumes_Å3": {"Ba": 23.1, "Si": 2.8, "O": 15.6}}, "ground_state": {"method": "r²SCAN", "program": "our DFT code", "energy_above_hull_meV_per_atom": 0, "magnetic_order": "none"}, "run_times": {"this_property": ["Our DFT code, r²SCAN single point with Bader charges (18 atoms, 5×5×5 k-mesh): 16 s on 4 vCPUs (AMD EPYC)."]}}